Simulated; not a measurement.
{"formula": "La4SiAs2", "space_group": "I-42d", "property": "surface energy and work function", "of": {"face": "(1 0 1)", "terminations": ["As, with LaAs at 0.78 Å beneath it as cut", "LaAs, with 2 La at 0.87 Å beneath it as cut"]}, "method": {"name": "r²SCAN+rVV10 on a slab", "program": "dft", "known_error": "In our r²SCAN tests, work functions were 0.2 eV too low on average and up to 0.7 (37 faces of 16 crystals), and five elements' mean surface energies within 21% of measurement; compounds' are untested."}, "notes": ["The surface stress is rough: in our test on one face of a metal, it went from 0.8 to 1.9 N/m with the mesh and the thickness.", "The cut breaks 16.6 La–As (3.03 to 3.36 Å), 10.0 La–La (3.56 to 3.99 Å) and 3.3 La–Si (3.34 Å) bonds per nm², for the two new faces together.", "The slab's two sides differ, so its energy and stress are their means, and any pair of numbers is in the order of the terminations.", "The slab is bare and stoichiometric. A learned potential (PET-OMat) chose its cut and starting positions, from which r²SCAN+rVV10 relaxed it, with its middle held. A reconstruction may have been missed, and no other thickness was tried."], "values": {"mean_surface_energy_J_per_m2": 1.1, "work_function_eV": [3.4, 2.9], "mean_tensile_surface_stress_averaged_over_directions_N_per_m": 0.2, "outer_atoms_move_out_from_slab_middle_A": [{"As": -0.29}, {"As": -0.13, "La": -0.12}]}, "structure": {"cell": {"a": 9.215, "c": 9.225}, "sites": [["La", "16e", 0.0662, 0.1828, 0.3056], ["Si", "4a", 0, 0, 0], ["As", "8d", 0.3753, 0.25, 0.125]], "relaxed_in": "r²SCAN+rVV10", "starting_structure": "a guess, made by putting other elements into another crystal's structure, and relaxing or resizing it with learned potentials", "slab": {"atoms": 28, "thickness_A": 13.0, "surface_cell": {"a": 7.98, "b": 7.98, "gamma": 70.5}}}, "ground_state": {"method": "r²SCAN+rVV10", "program": "dft", "energy_above_hull_meV_per_atom": 13, "magnetic_order": "none"}, "notes_on_the_results": {"notes": ["Another cut of this face gives 1.1 J/m², as the mean of its two sides."]}, "run_times": {"this_property": ["The learned potential PET-OMat, first guess at the structure, which DFT may not use (14 atoms): 10 s on 4 vCPUs (AMD EPYC).", "The learned potential PET-OMat, screening and relaxations of candidate slabs, 3 runs (at most 112 atoms): from 40 s (1 face) to 4.3 min (12 faces) on 16 vCPUs, summing to 6.0 min.", "r²SCAN+rVV10 relaxation in a fixed cell, 6 runs (cell with vacuum): from 59 s (28 atoms, 25 k-points, 6 steps) to 8.8 min (56 atoms, 15 k-points, 7 steps) on 16 vCPUs, summing to 22 min.", "r²SCAN+rVV10 single point, 11 runs: from 34 s (14 atoms, 490 k-points) to 6.4 min (56 atoms, 28 k-points, cell with vacuum) on 16 vCPUs, summing to 29 min.", "Together these used 15 vCPU-hours.", "These runs were for 6 cuts of its faces together."]}}